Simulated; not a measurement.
{"material": "amorphous SiO₂/largely crystalline HfO₂ with an oxide layer of 75% Na and 25% In", "family": "dipole layers between amorphous silica and largely crystalline hafnia", "design": {"dopant": "In", "codopant": "Na", "share": 75}, "added_cations_1e14_per_cm2": {"In": 1.81, "Na": 5.44}, "method": "Learned potentials made this structure. NEP89 quenched the two films, and PET-MAD relaxed them, and then, with every mass set to 25 u, melted the middle of the stack at 5000 K, held it at 3200 K for 4.5 ps, cooled it to 1400 K in 9 ps and then to 100 K, and relaxed it. r²SCAN at 500 eV (PAW, Γ point, dipole correction) then relaxed it for up to 12 steps, towards 0.12 eV/Å. Atoms tagged 0 stayed where the potentials put them, and those tagged 2 moved as one body. The undoped stacks' and crystalline oxides' values were calculated beforehand in the DFT code, with the same PAW files. A threshold shift is the vacuum step of a blank, which is the same stack with a layer of HfO₂, less this stack's.", "check_against_measurements": "This method missed its check: for six elements, differences between mean shifts were 0.32 V off, where 0.25 was allowed and predicting no change gives 0.44. That supports a large change's direction, and not its size. The other quantities are unchecked. No measured shift was compared for In. No measured shift was compared for Na.", "limits": "There is no silicon channel, gate metal or fixed charge, and the layer was put at the interface by hand. The potentials have no explicit long-range electrostatics. PET-MAD's energies favour large dipoles more than r²SCAN's do, so it probably exaggerates differences between layers. The slab's free faces can set its gap. The melt's height is fixed by an assumed volume for each oxide, which the added thickness mostly repeats.", "note": "This is one small glass. Its step scatters from glass to glass by 0.6 to 1.2 V, depending on the layer, so only the mean of many is a prediction. A state's shares are as the DFT code divides it among the atoms, and another division would give other shares.", "zero_of_the_shifts": "The blank only adds HfO₂ to HfO₂, which should shift nothing, yet its vacuum step lies 0.26 ± 0.05 V from that of the stack with no layer, for an unknown cause. So the zero of these shifts is unsure by about that much, and those from the blank were mostly more negative than the measured ones.", "threshold_shift_of_all_cells_V": {"mean": -1.382, "standard_error": 0.087, "cells": 126, "mean_from_the_stack_with_no_layer": -1.115}, "r2SCAN": {"vacuum_step_hafnia_less_silica_eV": 1.102, "slab_gap_eV": 3.047, "highest_filled_state_shares": {"Si": 0.0, "O": 0.95, "Hf": 0.05, "Na": 0.0, "In": 0.0}, "lowest_empty_state_shares": {"Si": 0.2, "O": 0.65, "Hf": 0.01, "Na": 0.08, "In": 0.06}, "threshold_shift_V": -2.52, "largest_force_left_eV_per_angstrom": 0.078, "dopants": {"In": {"effective_coordination_number": 4.32, "oxygen_bond_angstrom": 2.09, "share_of_its_oxygens_on_Si": 0.4, "share_of_its_oxygens_on_Hf": 0.7}, "Na": {"effective_coordination_number": 4.15, "oxygen_bond_angstrom": 2.375, "share_of_its_oxygens_on_Si": 0.77, "share_of_its_oxygens_on_Hf": 0.38}}, "Si_O_Si_bridges": 42, "oxygens_on_one_Si": 12, "O_O_bonds": 0}, "structure_from_the_learned_potentials": {"cell_angstrom": [10.5, 10.5, 29.0], "elements": "Si O O Si Si Si Si O O Si Si O Si O O O O O O Si O O Si O O O O Si O Si O Si O O O O O O Si O O O Si O Si O Si Si O Si O Si Si O O Si O O O O O O O Si O Si O O O O O O O O O Hf Hf Hf O O O Hf O Hf O Hf O Hf Hf Hf O O O Hf O O Hf Hf O O Hf Hf O O O Hf O O Hf O O Hf O O O O O Hf Hf O O Hf O O Hf O O Hf Hf O O O O O O O O O O O Hf O O O O Na O O In O Na Na Na In O O Na Na", "tags": "00011000001101010111011001100101111101110100111110001101111001001010101012121222221222212211211211212121112211121121212211221222211121121121112211111111111111", "positions_angstrom": [[0.76, 0.581, 6.193], [4.452, 4.374, 8.359], [8.65, 3.185, 7.082], [6.82, 4.83, 13.154], [9.498, 4.577, 10.853], [4.683, 7.5, 6.892], [5.706, 1.906, 6.285], [0.191, 9.733, 6.9], [2.17, 0.05, 5.54], [8.631, 1.666, 6.493], [7.393, 6.696, 10.975], [4.362, 8.166, 10.783], [9.533, 9.768, 8.042], [5.495, 4.7, 16.262], [4.379, 6.017, 6.28], [0.506, 4.441, 11.389], [1.183, 1.844, 7.118], [10.316, 8.788, 12.019], [8.551, 3.288, 11.211], [5.974, 10.151, 13.924], [5.341, 3.475, 6.021], [5.805, 10.051, 9.583], [7.965, 2.811, 12.693], [3.704, 10.429, 7.795], [3.813, 7.754, 8.248], [5.667, 10.229, 12.244], [8.915, 6.087, 11.177], [9.352, 4.511, 7.686], [2.787, 3.875, 6.382], [5.376, 6.13, 15.482], [4.206, 8.718, 5.902], [2.852, 5.093, 14.555], [10.184, 9.932, 9.523], [7.295, 9.599, 18.486], [8.232, 1.274, 12.778], [1.197, 0.376, 11.314], [7.197, 1.58, 5.743], [7.003, 8.248, 11.308], [3.22, 4.454, 9.482], [6.496, 5.636, 11.777], [8.646, 0.603, 7.735], [3.245, 3.957, 11.023], [1.56, 3.396, 7.33], [2.054, 3.38, 8.875], [3.202, 7.628, 9.745], [6.45, 5.912, 14.256], [1.939, 4.052, 12.036], [1.506, 0.976, 12.85], [1.838, 8.49, 10.118], [7.62, 7.162, 8.041], [9.89, 1.242, 5.5], [4.726, 0.668, 8.826], [5.653, 9.18, 10.991], [2.804, 0.177, 13.349], [8.622, 8.436, 8.038], [0.638, 9.413, 10.813], [7.031, 6.611, 9.414], [3.978, 1.39, 9.986], [6.326, 3.276, 12.826], [9.582, 4.357, 9.282], [0.354, 4.46, 7.05], [2.807, 6.028, 9.732], [4.675, 0.869, 5.566], [4.265, 4.461, 6.734], [4.923, 9.04, 14.456], [3.661, 10.243, 6.17], [1.865, 2.554, 12.607], [8.454, 5.859, 7.457], [3.891, 6.312, 14.856], [5.608, 1.663, 7.902], [7.439, 9.606, 14.279], [6.298, 7.531, 7.154], [6.025, 7.342, 16.308], [6.526, 1.362, 23.498], [4.708, 8.448, 19.896], [5.088, 1.361, 21.972], [3.362, 10.024, 15.156], [10.343, 4.856, 21.968], [6.2, 10.11, 21.685], [8.971, 4.855, 23.436], [3.674, 6.616, 21.493], [10.338, 1.36, 21.969], [5.458, 2.517, 17.609], [5.085, 8.362, 21.978], [3.672, 10.114, 21.49], [7.673, 10.109, 23.07], [8.932, 3.1, 21.485], [2.931, 6.842, 19.4], [7.676, 6.608, 23.07], [7.676, 3.105, 23.068], [5.395, 1.038, 14.665], [4.359, 6.608, 18.113], [3.715, 8.366, 23.45], [1.442, 4.695, 17.522], [8.023, 4.506, 18.622], [8.926, 6.61, 21.486], [3.388, 10.167, 19.424], [6.217, 0.896, 18.429], [1.274, 8.361, 23.497], [10.186, 4.943, 19.867], [2.423, 6.61, 23.075], [9.331, 3.133, 19.255], [6.209, 3.109, 21.677], [10.061, 8.418, 15.046], [2.142, 8.762, 15.912], [3.618, 3.13, 19.277], [0.96, 3.108, 21.677], [6.532, 4.857, 23.498], [9.184, 10.187, 19.242], [8.35, 4.242, 13.498], [4.723, 10.023, 17.765], [2.425, 3.108, 23.071], [5.033, 4.498, 19.859], [9.8, 8.318, 19.82], [0.952, 6.61, 21.684], [2.142, 8.712, 19.211], [0.95, 10.111, 21.684], [8.965, 6.483, 19.209], [2.421, 10.112, 23.074], [8.967, 8.36, 23.44], [3.117, 3.573, 17.287], [5.767, 8.165, 18.158], [3.716, 1.361, 23.446], [3.681, 3.107, 21.489], [4.407, 2.602, 15.879], [6.201, 6.611, 21.687], [1.279, 4.858, 23.497], [10.337, 8.361, 21.97], [5.092, 4.858, 21.973], [1.458, 6.668, 17.923], [0.072, 3.294, 17.711], [7.008, 6.865, 18.997], [8.922, 10.111, 21.483], [2.396, 4.765, 19.407], [5.013, 1.292, 19.902], [6.527, 8.36, 23.5], [2.538, 1.42, 19.141], [3.036, 1.23, 16.083], [1.274, 1.364, 23.499], [8.027, 1.569, 18.774], [0.428, 8.261, 16.871], [10.244, 1.316, 19.885], [3.72, 4.859, 23.442], [8.966, 1.355, 23.443], [3.699, 3.73, 14.4], [1.909, 1.194, 9.399], [10.276, 9.979, 17.615], [1.604, 5.136, 15.548], [6.099, 5.008, 18.227], [9.413, 6.959, 17.358], [8.072, 7.532, 15.47], [0.855, 7.282, 13.577], [4.447, 1.935, 12.177], [9.371, 9.923, 13.73], [0.3, 0.85, 13.868], [2.192, 5.297, 13.05], [1.106, 1.32, 17.31], [8.078, 0.964, 10.386]]}, "structure_after_r2SCAN": {"cell_angstrom": [10.5, 10.5, 29.0], "elements": "Si O O Si Si Si Si O O Si Si O Si O O O O O O Si O O Si O O O O Si O Si O Si O O O O O O Si O O O Si O Si O Si Si O Si O Si Si O O Si O O O O O O O Si O Si O O O O O O O O O Hf Hf Hf O O O Hf O Hf O Hf O Hf Hf Hf O O O Hf O O Hf Hf O O Hf Hf O O O Hf O O Hf O O Hf O O O O O Hf Hf O O Hf O O Hf O O Hf Hf O O O O O O O O O O O Hf O O O O Na O O In O Na Na Na In O O Na Na", "tags": "00011000001101010111011001100101111101110100111110001101111001001010101012121222221222212211211211212121112211121121212211221222211121121121112211111111111111", "positions_angstrom": [[0.76, 0.581, 6.193], [4.452, 4.374, 8.359], [8.65, 3.185, 7.082], [6.416, 4.618, 12.968], [9.424, 4.462, 10.858], [4.683, 7.5, 6.892], [5.706, 1.906, 6.285], [0.191, 9.733, 6.9], [2.17, 0.05, 5.54], [8.631, 1.666, 6.493], [7.336, 6.613, 10.977], [4.294, 8.123, 10.779], [9.533, 9.768, 8.042], [5.354, 4.186, 16.153], [4.379, 6.017, 6.28], [0.427, 4.305, 11.4], [1.183, 1.844, 7.118], [10.169, 8.547, 11.9], [8.49, 3.189, 11.203], [5.914, 9.922, 13.959], [5.341, 3.475, 6.021], [5.762, 10.018, 9.61], [7.747, 2.696, 12.617], [3.704, 10.429, 7.795], [3.813, 7.754, 8.248], [5.605, 10.106, 12.278], [8.839, 5.966, 11.26], [9.352, 4.511, 7.686], [2.787, 3.875, 6.382], [5.012, 5.639, 15.488], [4.206, 8.718, 5.902], [2.473, 4.658, 14.692], [10.171, 9.902, 9.527], [7.012, 9.023, 18.367], [8.082, 1.192, 12.807], [1.256, 0.068, 11.393], [7.197, 1.58, 5.743], [6.95, 8.169, 11.3], [3.23, 4.398, 9.517], [6.353, 5.546, 11.632], [8.646, 0.603, 7.735], [3.163, 3.877, 11.056], [1.56, 3.396, 7.33], [2.054, 3.38, 8.875], [3.173, 7.562, 9.727], [5.647, 5.52, 13.99], [1.844, 3.836, 12.057], [1.477, 0.702, 12.929], [1.752, 8.325, 10.029], [7.62, 7.162, 8.041], [9.89, 1.242, 5.5], [4.726, 0.668, 8.826], [5.592, 9.105, 11.002], [2.777, -0.008, 13.517], [8.622, 8.436, 8.038], [0.584, 9.222, 10.79], [7.057, 6.584, 9.4], [3.961, 1.396, 9.972], [6.089, 3.075, 12.472], [9.582, 4.357, 9.282], [0.354, 4.46, 7.05], [2.835, 5.966, 9.737], [4.675, 0.869, 5.566], [4.265, 4.461, 6.734], [4.886, 8.764, 14.415], [3.661, 10.243, 6.17], [1.734, 2.286, 12.482], [8.454, 5.859, 7.457], [3.426, 5.858, 15.229], [5.608, 1.663, 7.902], [7.403, 9.378, 14.261], [6.298, 7.531, 7.154], [5.807, 6.831, 16.203], [6.294, 0.716, 23.404], [4.461, 7.833, 19.781], [4.856, 0.715, 21.878], [3.315, 9.586, 15.336], [10.111, 4.21, 21.874], [5.968, 9.464, 21.591], [8.739, 4.209, 23.342], [3.442, 5.97, 21.399], [10.106, 0.714, 21.875], [5.144, 2.082, 17.674], [4.853, 7.716, 21.884], [3.44, 9.468, 21.396], [7.441, 9.463, 22.976], [8.7, 2.455, 21.391], [2.743, 6.227, 19.322], [7.444, 5.963, 22.976], [7.444, 2.46, 22.974], [5.386, 0.781, 14.767], [4.172, 5.98, 18.022], [3.482, 7.72, 23.356], [1.091, 4.096, 17.564], [7.792, 3.906, 18.578], [8.694, 5.965, 21.392], [3.153, 9.565, 19.336], [5.95, 0.334, 18.228], [1.042, 7.715, 23.403], [10.004, 4.31, 19.713], [2.191, 5.965, 22.981], [9.07, 2.482, 19.176], [5.977, 2.463, 21.583], [9.927, 7.873, 14.948], [1.941, 8.44, 15.979], [3.395, 2.558, 19.197], [0.727, 2.462, 21.583], [6.3, 4.211, 23.404], [8.896, 9.557, 19.169], [7.926, 4.129, 13.488], [4.437, 9.42, 17.542], [2.193, 2.462, 22.977], [4.797, 3.922, 19.801], [9.563, 7.696, 19.726], [0.72, 5.964, 21.59], [1.912, 8.108, 19.124], [0.718, 9.466, 21.59], [8.753, 5.86, 19.127], [2.189, 9.466, 22.98], [8.734, 7.715, 23.347], [2.845, 3.133, 17.236], [5.543, 7.573, 18.086], [3.484, 0.715, 23.352], [3.449, 2.461, 21.395], [4.193, 2.239, 15.867], [5.969, 5.966, 21.593], [1.047, 4.212, 23.403], [10.105, 7.715, 21.876], [4.86, 4.212, 21.88], [1.286, 6.086, 17.844], [-0.202, 2.601, 17.635], [6.807, 6.287, 18.878], [8.69, 9.465, 21.389], [2.163, 4.179, 19.382], [4.838, 0.574, 19.783], [6.294, 7.714, 23.406], [2.333, 0.831, 19.074], [2.896, 0.81, 16.131], [1.042, 0.718, 23.405], [7.747, 0.961, 18.651], [0.27, 7.672, 16.843], [9.973, 0.664, 19.785], [3.488, 4.214, 23.348], [8.734, 0.71, 23.349], [3.378, 3.34, 14.419], [1.833, 1.299, 9.676], [9.977, 9.348, 17.529], [1.143, 4.514, 15.555], [5.879, 4.411, 18.174], [9.236, 6.348, 17.275], [7.862, 7.264, 15.566], [0.158, 6.564, 13.232], [4.308, 1.654, 12.233], [9.377, 9.524, 13.806], [0.191, 0.55, 13.849], [1.992, 5.021, 13.148], [0.87, 0.677, 17.249], [8.02, 0.574, 10.619]]}, "run_times": ["melt and quench of 2 cells with the learned potential PET-MAD, 64 runs (158 atoms): 2,750 to 7,012 s each on 4 vCPUs (AMD EPYC, Intel Xeon).", "r²SCAN relaxation, 126 runs (158 atoms): 117 to 786 s each on 16 vCPUs (AMD EPYC, Intel Xeon).", "HSE06 single point, 4 runs (158 atoms): 365 to 646 s each on 16 vCPUs (AMD EPYC)."]}